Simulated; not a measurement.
{"formula": "CaAl2Si2O8", "space_group": "P2_1", "property": "Raman spectrum", "method": {"name": "harmonic modes at Γ, from force constants, Born charges and Raman tensors by perturbation theory in r²SCAN, with Placzek's formula for a powder's areas at 532 nm and 300 K, off resonance", "program": "The DFT code, with our own scripts for the modes, their symmetries and their areas", "known_error": "In our tests on 40 insulators, half of 110 measured Raman lines were met within 1.4%, and nine in ten within 7%; the line of largest area was the one that is measured strongest in 8 of 10 crystals (whose spectra we took from memory), and no efficiency was set against a measured one."}, "notes": ["Strongest means of largest area. Widths aren't calculated, and a narrow line may stand taller.", "Only a few kinds of bond are examined in naming a mode's motion, so it may also stretch others.", "Stability away from Γ wasn't calculated.", "The remaining notes are on the crystal's structure and ground state.", "The gap in r²SCAN is typically 20 to 30% too narrow, by our tests."], "values": {"lines_allowed_by_symmetry": 75, "strongest_line_cm-1": 510, "strongest_line_percent_of_area": 32, "strongest_line_efficiency_1e-9_per_cm_per_sr": 18, "total_efficiency_1e-9_per_cm_per_sr": 56, "lines": [{"frequency_cm-1": 58, "symmetry": "B", "area_percent_of_strongest": "<1", "kinetic_energy_and_motion": "O 63%, Si 18%, Al 18%"}, {"frequency_cm-1": 117, "symmetry": "A", "area_percent_of_strongest": 2, "kinetic_energy_and_motion": "Ca 53%, O 42%"}, {"frequency_cm-1": 119, "symmetry": "A", "area_percent_of_strongest": 3, "kinetic_energy_and_motion": "O 60%, Ca 27%"}, {"frequency_cm-1": 126, "symmetry": "A", "area_percent_of_strongest": 1, "kinetic_energy_and_motion": "O 53%, Si 24%, Al 21%"}, {"frequency_cm-1": 133, "symmetry": "B", "area_percent_of_strongest": "<1", "kinetic_energy_and_motion": "Ca 53%, O 36%"}, {"frequency_cm-1": 136, "symmetry": "B", "area_percent_of_strongest": "<1", "kinetic_energy_and_motion": "O 63%, Ca 28%"}, {"frequency_cm-1": 155, "symmetry": "A", "area_percent_of_strongest": 3, "kinetic_energy_and_motion": "O 66%, Si 16%"}, {"frequency_cm-1": 157, "symmetry": "A", "area_percent_of_strongest": 2, "kinetic_energy_and_motion": "O 64%, Al 18%"}, {"frequency_cm-1": 160, "symmetry": "A", "area_percent_of_strongest": 2, "kinetic_energy_and_motion": "O 58%, Ca 27%"}, {"frequency_cm-1": 162, "symmetry": "B", "area_percent_of_strongest": 4, "kinetic_energy_and_motion": "O 72%, Ca 23%"}, {"frequency_cm-1": 176, "symmetry": "A", "area_percent_of_strongest": 32, "kinetic_energy_and_motion": "O 61%, Si 21%, Al 18%"}, {"frequency_cm-1": 185, "symmetry": "B", "area_percent_of_strongest": "<1", "kinetic_energy_and_motion": "O 80%"}, {"frequency_cm-1": 199, "symmetry": "A", "area_percent_of_strongest": 1, "kinetic_energy_and_motion": "Ca 44%, O 27%"}, {"frequency_cm-1": 201, "symmetry": "B", "area_percent_of_strongest": "<1", "kinetic_energy_and_motion": "O 67%, Ca 17%"}, {"frequency_cm-1": 221, "symmetry": "A", "area_percent_of_strongest": "<1", "kinetic_energy_and_motion": "O 63%, Ca 22%"}, {"frequency_cm-1": 224, "symmetry": "B", "area_percent_of_strongest": 3, "kinetic_energy_and_motion": "Ca 52%, O 40%"}, {"frequency_cm-1": 228, "symmetry": "B", "area_percent_of_strongest": 5, "kinetic_energy_and_motion": "Ca 46%, O 41%"}, {"frequency_cm-1": 229, "symmetry": "A", "area_percent_of_strongest": 36, "kinetic_energy_and_motion": "O 84%"}, {"frequency_cm-1": 251, "symmetry": "B", "area_percent_of_strongest": 3, "kinetic_energy_and_motion": "O 74%, Al 16%"}, {"frequency_cm-1": 261, "symmetry": "A", "area_percent_of_strongest": "<1", "kinetic_energy_and_motion": "O 58%, Ca 30%"}, {"frequency_cm-1": 285, "symmetry": "A", "area_percent_of_strongest": 8, "kinetic_energy_and_motion": "O 77%"}, {"frequency_cm-1": 285, "symmetry": "B", "area_percent_of_strongest": 2, "kinetic_energy_and_motion": "O 75%, Ca 18%"}, {"frequency_cm-1": 297, "symmetry": "B", "area_percent_of_strongest": "<1", "kinetic_energy_and_motion": "O 57%, Si 24%, Al 17%"}, {"frequency_cm-1": 298, "symmetry": "A", "area_percent_of_strongest": 1, "kinetic_energy_and_motion": "O 50%, Ca 32%"}, {"frequency_cm-1": 303, "symmetry": "B", "area_percent_of_strongest": 1, "kinetic_energy_and_motion": "O 60%, Al 22%"}, {"frequency_cm-1": 306, "symmetry": "A", "area_percent_of_strongest": 2, "kinetic_energy_and_motion": "O 66%"}, {"frequency_cm-1": 323, "symmetry": "B", "area_percent_of_strongest": 1, "kinetic_energy_and_motion": "O 59%, Si 20%"}, {"frequency_cm-1": 343, "symmetry": "B", "area_percent_of_strongest": "<1", "kinetic_energy_and_motion": "O 59%, Al 35%"}, {"frequency_cm-1": 349, "symmetry": "A", "area_percent_of_strongest": "<1", "kinetic_energy_and_motion": "O 54%, Al 27%"}, {"frequency_cm-1": 373, "symmetry": "B", "area_percent_of_strongest": "<1", "kinetic_energy_and_motion": "O 73%"}, {"frequency_cm-1": 386, "symmetry": "A", "area_percent_of_strongest": 1, "kinetic_energy_and_motion": "O 77%, Al 20%"}, {"frequency_cm-1": 394, "symmetry": "B", "area_percent_of_strongest": 2, "kinetic_energy_and_motion": "O 74%, Al 21%"}, {"frequency_cm-1": 396, "symmetry": "A", "area_percent_of_strongest": 4, "kinetic_energy_and_motion": "O 73%, Al 17%"}, {"frequency_cm-1": 403, "symmetry": "B", "area_percent_of_strongest": "<1", "kinetic_energy_and_motion": "O 71%, Al 22%"}, {"frequency_cm-1": 406, "symmetry": "A", "area_percent_of_strongest": "<1", "kinetic_energy_and_motion": "O 71%, Si 15%"}, {"frequency_cm-1": 432, "symmetry": "A", "area_percent_of_strongest": 7, "kinetic_energy_and_motion": "O 63%, Al 27%"}, {"frequency_cm-1": 440, "symmetry": "B", "area_percent_of_strongest": 1, "kinetic_energy_and_motion": "O 60%, Si 20%, Al 19%"}, {"frequency_cm-1": 449, "symmetry": "A", "area_percent_of_strongest": 8, "kinetic_energy_and_motion": "O 62%, Al 28%"}, {"frequency_cm-1": 459, "symmetry": "B", "area_percent_of_strongest": 1, "kinetic_energy_and_motion": "O 49%, Al 30%, Si 19%"}, {"frequency_cm-1": 465, "symmetry": "A", "area_percent_of_strongest": 2, "kinetic_energy_and_motion": "O 77%, Si 17%"}, {"frequency_cm-1": 476, "symmetry": "A", "area_percent_of_strongest": 5, "kinetic_energy_and_motion": "O 74%, Si 21%"}, {"frequency_cm-1": 478, "symmetry": "B", "area_percent_of_strongest": 1, "kinetic_energy_and_motion": "O 79%, Si 17%"}, {"frequency_cm-1": 493, "symmetry": "B", "area_percent_of_strongest": 1, "kinetic_energy_and_motion": "O 84%"}, {"frequency_cm-1": 510, "symmetry": "A", "area_percent_of_strongest": 100, "kinetic_energy_and_motion": "O 85%"}, {"frequency_cm-1": 523, "symmetry": "B", "area_percent_of_strongest": 1, "kinetic_energy_and_motion": "O 78%"}, {"frequency_cm-1": 550, "symmetry": "B", "area_percent_of_strongest": 8, "kinetic_energy_and_motion": "O 71%, Al 15%"}, {"frequency_cm-1": 551, "symmetry": "A", "area_percent_of_strongest": 1, "kinetic_energy_and_motion": "O 74%, Al 16%"}, {"frequency_cm-1": 561, "symmetry": "B", "area_percent_of_strongest": 1, "kinetic_energy_and_motion": "O 48%, Al 32%, Si 19%"}, {"frequency_cm-1": 626, "symmetry": "B", "area_percent_of_strongest": "<1", "kinetic_energy_and_motion": "Al 43%, O 32%, Si 25%"}, {"frequency_cm-1": 639, "symmetry": "A", "area_percent_of_strongest": "<1", "kinetic_energy_and_motion": "O 40%, Si 30%, Al 30%"}, {"frequency_cm-1": 644, "symmetry": "A", "area_percent_of_strongest": 1, "kinetic_energy_and_motion": "Al 48%, O 30%, Si 21%"}, {"frequency_cm-1": 666, "symmetry": "A", "area_percent_of_strongest": 1, "kinetic_energy_and_motion": "Al 48%, O 30%, Si 22%"}, {"frequency_cm-1": 682, "symmetry": "B", "area_percent_of_strongest": "<1", "kinetic_energy_and_motion": "Al 40%, Si 32%, O 27%"}, {"frequency_cm-1": 693, "symmetry": "A", "area_percent_of_strongest": 3, "kinetic_energy_and_motion": "O 39%, Al 34%, Si 26%"}, {"frequency_cm-1": 710, "symmetry": "B", "area_percent_of_strongest": "<1", "kinetic_energy_and_motion": "O 41%, Al 37%, Si 21%"}, {"frequency_cm-1": 720, "symmetry": "A", "area_percent_of_strongest": "<1", "kinetic_energy_and_motion": "O 39%, Al 32%, Si 29%"}, {"frequency_cm-1": 731, "symmetry": "B", "area_percent_of_strongest": "<1", "kinetic_energy_and_motion": "O 46%, Al 32%, Si 22%"}, {"frequency_cm-1": 756, "symmetry": "A", "area_percent_of_strongest": "<1", "kinetic_energy_and_motion": "Al 39%, O 35%, Si 26%"}, {"frequency_cm-1": 830, "symmetry": "B", "area_percent_of_strongest": 1, "kinetic_energy_and_motion": "O 47%, Al 38%"}, {"frequency_cm-1": 897, "symmetry": "A", "area_percent_of_strongest": 3, "kinetic_energy_and_motion": "O 67%, Si 30%; stretches Si–O"}, {"frequency_cm-1": 929, "symmetry": "B", "area_percent_of_strongest": "<1", "kinetic_energy_and_motion": "O 71%, Si 24%; stretches Si–O"}, {"frequency_cm-1": 932, "symmetry": "A", "area_percent_of_strongest": 1, "kinetic_energy_and_motion": "O 68%, Si 30%; stretches Si–O"}, {"frequency_cm-1": 947, "symmetry": "A", "area_percent_of_strongest": 15, "kinetic_energy_and_motion": "O 87%; stretches Si–O"}, {"frequency_cm-1": 951, "symmetry": "B", "area_percent_of_strongest": "<1", "kinetic_energy_and_motion": "O 70%, Si 27%; stretches Si–O"}, {"frequency_cm-1": 956, "symmetry": "A", "area_percent_of_strongest": "<1", "kinetic_energy_and_motion": "O 71%, Si 26%; stretches Si–O"}, {"frequency_cm-1": 963, "symmetry": "A", "area_percent_of_strongest": 4, "kinetic_energy_and_motion": "O 77%, Si 21%; stretches Si–O"}, {"frequency_cm-1": 965, "symmetry": "B", "area_percent_of_strongest": "<1", "kinetic_energy_and_motion": "O 76%, Si 19%; stretches Si–O"}, {"frequency_cm-1": 983, "symmetry": "B", "area_percent_of_strongest": 2, "kinetic_energy_and_motion": "O 70%, Si 27%; stretches Si–O"}, {"frequency_cm-1": 987, "symmetry": "A", "area_percent_of_strongest": "<1", "kinetic_energy_and_motion": "O 84%; stretches Si–O"}, {"frequency_cm-1": 1002, "symmetry": "B", "area_percent_of_strongest": "<1", "kinetic_energy_and_motion": "O 76%, Si 17%; stretches Si–O"}, {"frequency_cm-1": 1022, "symmetry": "B", "area_percent_of_strongest": 2, "kinetic_energy_and_motion": "O 72%, Si 22%; stretches Si–O"}, {"frequency_cm-1": 1055, "symmetry": "A", "area_percent_of_strongest": 7, "kinetic_energy_and_motion": "O 75%, Si 22%; stretches Si–O"}, {"frequency_cm-1": 1072, "symmetry": "B", "area_percent_of_strongest": "<1", "kinetic_energy_and_motion": "O 74%, Si 23%; stretches Si–O"}, {"frequency_cm-1": 1096, "symmetry": "B", "area_percent_of_strongest": 3, "kinetic_energy_and_motion": "O 70%, Si 29%; stretches Si–O"}, {"frequency_cm-1": 1120, "symmetry": "A", "area_percent_of_strongest": "<1", "kinetic_energy_and_motion": "O 72%, Si 23%; stretches Si–O"}], "optical_modes_by_where_symmetry_allows_them": {"Raman and infrared": "38A + 37B"}, "mean_electronic_permittivity": 2.48}, "structure": {"cell": {"a": 4.85, "b": 8.586, "c": 8.233, "beta": 90.25}, "sites": [["Ca", "2a", 0.1368, 0, 0.2501], ["Al", "2a", 0.1006, 0.6681, 0.4356], ["Al", "2a", 0.3988, 0.3711, 0.0708], ["Si", "2a", 0.0949, 0.6824, 0.0486], ["Si", "2a", 0.3894, 0.3587, 0.4494], ["O", "2a", 0.0023, 0.1725, 0.7655], ["O", "2a", 0.1728, 0.2106, 0.0681], ["O", "2a", 0.1895, 0.2054, 0.442], ["O", "2a", 0.2186, 0.5003, 0.5379], ["O", "2a", 0.2318, 0.5263, 0.9701], ["O", "2a", 0.3046, 0.8309, 0.0418], ["O", "2a", 0.339, 0.8228, 0.4405], ["O", "2a", 0.4758, 0.411, 0.2704]], "relaxed_in": "r²SCAN", "starting_structure": "a calculated one from the Open Quantum Materials Database"}, "ground_state": {"method": "r²SCAN", "program": "dft", "energy_above_hull_meV_per_atom": 4, "magnetic_order": "none"}, "notes_on_the_results": {"notes": ["In the vibration at 510 cm⁻¹, with the largest move of an atom taken as 0.1 Å, the first-order changes of length include +0.01 to +0.03 Å for Si–O (1.60 to 1.64 Å long, and changing most at 1.61), 0.00 to +0.05 Å for Al–O (1.72 to 1.76 Å long, and changing most at 1.76) and −0.10 to −0.03 Å for Ca–O (2.36 to 2.55 Å long, and changing most at 2.39).", "For the three strongest lines, the sites with at least 15% of the kinetic energy are: O6 (23%) and O5 (15%) in the A line at 510 cm⁻¹; O8 (23%), O1 (19%) and O3 (15%) in the A line at 229 cm⁻¹; O6 (16%) in the A line at 176 cm⁻¹. An element's sites are numbered in the structure's order.", "Polar modes are given at their transverse frequencies, with only the Raman area that is scattered within about 15 cm⁻¹ of those. Their longitudinal and oblique waves scatter at other frequencies, up to 1162 cm⁻¹, and are left out of the lines, the total and the shares."]}, "run_times": {"this_property": ["r²SCAN DFPT Γ-point phonons, permittivity and Born charges with their ground state (26 atoms, 36 k-points, further k-points of its own for the field's response): 98 s on 16 vCPUs (Intel Xeon).", "r²SCAN DFPT Raman tensors and χ⁽²⁾ with their ground state (26 atoms, 16 k-points, 45-point k-mesh for the density and further k-points of its own for the field's response): 37 s on 16 vCPUs (AMD EPYC).", "Together these used 36 vCPU-minutes."]}}